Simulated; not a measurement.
{"fragment": "IrH(PF3)2", "formula": "IrP2HF6", "face": "IrSi(011)", "about": "Part of a network of reactions for the thermal atomic layer deposition of IrSi on itself. The slab was cut from the crystal at rev-vdW-DF2's lattice (a = 5.556, b = 3.295, c = 6.265 Å), and is 7.4 Å thick, with its lowest 50% of atoms held and Si outermost. In rev-vdW-DF2 it had the lowest surface energy, by only 1 to 3%, of 38 endings of 9 low-index faces that aren't polar, each in its smallest cell, at chemical potentials midway between those of the film's equilibria with its two neighbouring solids. In rev-vdW-DF2's tests of this slab with Cl, CO and an adatom, a finer k-mesh than the energies' moved an energy of adsorption by up to 0.03 eV (1.6%), and more held layers by 0.07 eV (4.1%), where the percentages are of those energies' mean size.", "method": "Plane-wave PAW DFT. rev-vdW-DF2 made the structures and vibrations, from starts that learned potentials proposed, and r²SCAN+rVV10, optB88-vdW and RPBE are single points on those structures. optB88-vdW is close kin to rev-vdW-DF2, so their agreement shows little, and RPBE has no dispersion, so it binds large fragments too weakly. A star marks what is adsorbed. Each fragment is alone in its cell on a clean face, where a film that grows is crowded and rough. Energies are electronic, with no zero-point energy unless they say so. The slab is Ir48Si48, with its lowest 48 atoms held, in a cell of 1.57 nm² by 25 Å, with a dipole correction. Its k-mesh is 2×2 shifted for structures and 2×2 shifted for energies, which are extrapolated from a Gaussian smearing of 0.2 eV. Each energy had a search for lower electronic states. rev-vdW-DF2's also tested for a magnet, and the other methods have spin only where it found one. Free molecules and solids were relaxed in rev-vdW-DF2 too, in cells and meshes of their own, and each method has one cutoff for them and the slab. Atoms count as bonded within 1.22 times the sum of their covalent radii plus 0.1 Å, and hollows of different stacking aren't told apart. Wavenumbers are with the slab held still, so by the reduced mass the stretch of a bond to one of its atoms is too low, by up to about half where that atom is much the lighter.", "search": "The learned potential PET-MAD relaxed 112 starts, which were made by docking it at random sites. It then tried 96 changes to the lowest. Another learned potential relaxed 144 more starts. DFT relaxed 4 of the proposed structures.", "known_errors": ["Against 9 binding energies of H, O and small molecules on Ru, Rh and Ir, derived from measurements, the mean absolute error was 0.33 eV (29% of the mean size) in rev-vdW-DF2, 0.49 (43%) in r²SCAN+rVV10, 0.33 (29%) in optB88-vdW and 0.29 (25%) in RPBE. In rev-vdW-DF2, all of them were too strong. RPBE's error is mostly that of NH₃ and two alkanes, which it binds too weakly or not at all. In rev-vdW-DF2, 7 differences between them of over 0.2 eV (0.61 on average) were 25% off, and 100% had the right sign. So rev-vdW-DF2 missed our pass mark (0.2 eV and 25%, with differences under 50% off and 85% right in sign). Trends between faces are barely tested. No measured case had a halogen, a precursor or a large ligand, or was on Mo or a compound.", "In all 26 whole reactions that were checked against tabulated enthalpies (of metal halides, carbonyls and RuO₄), all four methods put the way from the gaseous precursor to the film too far uphill, by a mean 1.6 to 1.9 eV a molecule (47% to 57% of the mean size). Their spread doesn't show this error, and how it's shared among the steps is unknown.", "A random 75 early fragments were searched again, about three times as hard and from another seed. In rev-vdW-DF2 that found a state over 0.1 eV lower (3% of a mean formation energy) in 6 of them, by at most 0.8 eV. The larger ones among them had had about 50 to 65 starts on PET-MAD, where later ones have 112."], "first_starts_that_became_something_else_on_PET-MAD": {"IrH(PF2)(PF3)* + F*": 31, "IrH(PF)(PF3)* + 2 F*": 7, "IrH(PF2)2* + 2 F*": 5, "Ir(PF2)(PF3)* + F* + H*": 4, "others": 11}, "formation_energy_eV": {"reaction": "Ir(solid) + 6 HF(g) + 2 PH3(g) → IrH(PF3)2* + 5.5 H2(g)", "rev-vdW-DF2": -5.87, "r²SCAN+rVV10": -6.96, "optB88-vdW": -6.07, "RPBE": -4.25, "range": "2.71 eV, 47% of their mean size (1.09 eV without RPBE)", "signs": "agree"}, "in_rev-vdW-DF2": {"bonded": "Ir to 2 Ir and 2 Si; H to 1 Si", "bonds_to_the_slab_Å": {"Ir1–Si(s)": [2.34, 2.44], "Ir1–Ir(s)": [2.79, 2.82], "H10–Si(s)": [1.73]}, "own_bonds_Å": {"Ir1–P3": 2.19, "F2–P3": 1.58, "P3–F4": 1.57, "P3–F5": 1.58, "Ir1–P7": 2.19, "F6–P7": 1.58, "P7–F8": 1.57, "P7–F9": 1.57, "Ir1–H10": 1.77}, "bader_charge_e": -0.79, "bader_charges_e": {"Ir1": -0.57, "F2": -0.81, "P3": 2.47, "F4": -0.79, "F5": -0.8, "F6": -0.8, "P7": 2.48, "F8": -0.79, "F9": -0.8}, "work_function_eV": {"clean": 4.95, "with_it": 5.12}, "d_band_centre_of_the_bonded_atoms_when_clean_eV": -2.11, "largest_move_of_a_slab_atom_Å": 0.21, "wavenumbers_cm-1": "27 30 31 34 39 60 71 113 133 194 200 215 226 257 263 351 352 359 364 490 509 534 806 824 829 834 837 862 934 1504", "poses_and_their_eV_above_it_on_the_structures_mesh": [["Ir to 2 Ir and 2 Si; H to 1 Si", 0.0], ["Ir to 2 Ir and 2 Si; H to 1 Si", 0.02]], "structure_Å": "Ir1 0.00 0.00 1.60; F2 3.12 0.52 2.47; P3 1.78 -0.24 2.85; F4 1.74 0.18 4.37; F5 2.40 -1.68 3.03; F6 -2.94 0.42 2.93; P7 -1.46 0.96 2.93; F8 -1.22 0.97 4.48; F9 -1.79 2.49 2.75; H10 -0.55 -1.67 1.82; Ir(s) 1.14 -0.53 -0.92; Ir(s) -1.49 0.43 -0.72; Si(s) 0.56 1.71 0.12; Si(s) -0.77 -1.77 0.11"}, "run_times": ["a search for a fragment's poses with the learned potential PET-MAD (106 atoms): 1,420 s on 16 vCPUs (Intel Xeon).", "relaxations with a learned potential, and not DFT (106 atoms): 42 s on one shared H100.", "rev-vdW-DF2 relaxation of a slab, 5 runs (96 to 106 atoms): 55 to 1,261 s each on 16 vCPUs (AMD EPYC, Intel Xeon).", "rev-vdW-DF2 single point on a slab, with a search for lower electronic states, 3 runs (96 to 106 atoms): 29 to 1,149 s each on 16 vCPUs (AMD EPYC, Intel Xeon).", "r²SCAN+rVV10 single point on a slab, with a search for lower electronic states, 2 runs (96 to 106 atoms): 116 to 227 s each on 16 vCPUs (AMD EPYC, Intel Xeon).", "optB88-vdW single point on a slab, with a search for lower electronic states, 2 runs (96 to 106 atoms): 31 to 134 s each on 16 vCPUs (AMD EPYC, Intel Xeon).", "RPBE single point on a slab, with a search for lower electronic states, 2 runs (96 to 106 atoms): 21 to 139 s each on 16 vCPUs (AMD EPYC, Intel Xeon).", "rev-vdW-DF2 force constants of an adsorbate by finite differences in the DFT code, 2 runs (106 atoms): 735 to 2,470 s each on 16 vCPUs (Intel Xeon)."]}